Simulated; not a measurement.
{"formula": "La3Pd2Au3", "space_group": "Cmcm", "property": "relaxed structure and formation energy", "method": {"name": "r²SCAN", "program": "dft", "known_error": "On alloys and other crystals with few anions or none in our tests, it missed measured formation enthalpies by 0.05 eV per atom and volumes by 1.5% on average. Its competing phases and elements may have used any of our builds. Put on one zero, their energies agreed within 0.13 meV per atom in nine of ten, but about one magnetic run in fifty ended in another state."}, "notes": ["The values with spin–orbit coupling rest on a further run, with no atom moved. All the others leave it out.", "The hull is built from a list of measured and predicted phases of these elements, in the same method. Most of those were relaxed by a learned potential and then loosely by DFT, which in a few left the potential's cell as it was.", "In our tests the cohesive energies of 22 transition metals missed by 0.4 eV per atom on average, and a compound carries its elements' errors in proportion.", "The states at the Fermi level are averaged over about 0.1 eV.", "A label such as La1 counts that element's sites, in the structure's order.", "The formation energy is relative to double hcp La, fcc Pd (ferromagnetic in r²SCAN, unlike the real metal; the moments lower that metal by about 10 meV per Pd atom) and fcc Au.", "Our list of phases has no other structure of this formula, so none was compared."], "values": {"formation_energy_eV_per_atom": -0.9, "energy_above_hull_meV_per_atom": 0, "cohesive_energy_eV_per_atom": 4.68, "band_gap_eV": 0.0, "states_at_fermi_level_per_eV_per_atom": 0.51, "unenhanced_sommerfeld_coefficient_mJ_per_K2_per_mol_of_atoms": 1.2, "density_g_per_cm3": 10.52, "volume_Å3_per_atom": 24.08, "magnetic_order": "none", "formation_energy_with_spin_orbit_eV_per_atom": -0.909, "band_gap_with_spin_orbit_eV": 0.0, "states_at_fermi_level_with_spin_orbit_per_eV_per_atom": 0.49, "dimensions_of_bonding": 3, "is_polar": false, "nearest_neighbours_Å": {"Pd–Au": 2.76, "La–Au": 2.99, "La–Pd": 3.06}, "neighbours": {"La1": "3 Au (1 at 2.99 and 2 at 3.15 Å), 4 Pd at 3.12 Å and 2 La at 3.80 Å [2 more Au at 3.72 Å]", "La2": "3 Pd (2 at 3.06 and 1 at 3.16 Å), 7 Au at 3.17 to 3.36 Å and 2 La at 3.80 and 3.82 Å", "Pd": "4 Au (2 at 2.76, 1 at 2.80 and 1 at 3.10 Å) and 5 La (2 at 3.06, 2 at 3.12 and 1 at 3.16 Å)", "Au1": "2 Pd at 2.80 Å and 7 La (1 at 2.99, 2 at 3.15 and 4 at 3.34 Å)", "Au2": "3 Pd (2 at 2.76 and 1 at 3.10 Å), 1 Au at 2.97 Å and 5 La (2 at 3.17, 2 at 3.25 and 1 at 3.36 Å)"}, "lowest_mixture_of_other_formulas": [{"formula": "La2PdAu2", "space_group": "C2/m", "share_of_atoms": 0.625, "formation_energy_eV_per_atom": -0.901, "structure_is_from": "OQMD"}, {"formula": "LaPdAu", "space_group": "P-62m", "share_of_atoms": 0.375, "formation_energy_eV_per_atom": -0.896, "structure_is_by_analogy": true}], "energy_above_that_mixture_meV_per_atom": -1}, "structure": {"cell": {"a": 4.217, "b": 10.676, "c": 17.114}, "sites": [["La", "4c", 0, 0.1601, 0.25], ["La", "8f", 0, 0.4241, 0.101], ["Pd", "8f", 0, 0.2813, 0.6209], ["Au", "4c", 0, 0.8799, 0.25], ["Au", "8f", 0, 0.1283, 0.0333]], "relaxed_in": "r²SCAN", "before_relaxation": {"source": "a calculated one from the Open Quantum Materials Database", "space_group": "Cmcm", "cell": {"a": 4.213, "b": 10.704, "c": 17.249}, "sites": [["La", "4c", 0, 0.1628, 0.25], ["La", "8f", 0, 0.4264, 0.1012], ["Pd", "8f", 0, 0.2798, 0.622], ["Au", "4c", 0, 0.8838, 0.25], ["Au", "8f", 0, 0.1298, 0.0322]]}}, "notes_on_the_results": {"notes": ["DFT reaches this structure both by itself and after a learned potential has taken the relaxation's first steps. No distortion of lower symmetry was looked for, except any that an order of spins or orbitals brings, so the crystal may be unstable against one.", "The relaxed crystal is itself among the listed phases, one from OQMD.", "No lower state came from starting with parallel or opposed spins."]}, "run_times": {"relaxation_and_ground_state": ["The learned potential PET-MAD, first guess at the structure, which DFT may not use (16 atoms): 16 s on 4 vCPUs (AMD EPYC).", "r²SCAN single point, 4 runs (16 atoms): from 21 s (96 k-points, light settings) to 30 s (40 k-points, spin-polarised) on 4 vCPUs (AMD EPYC), summing to 1.7 min.", "r²SCAN single point, 9 runs: from 15 s (16 atoms, 80 k-points, spin-polarised, light settings) to 43 s (32 atoms, 40 k-points, spin-polarised, light settings) on 16 vCPUs (AMD EPYC), summing to 3.6 min.", "r²SCAN relaxation, 2 runs (16 atoms): 8 s (40 k-points, 4 steps) and 44 s (120 k-points, 8 steps) on 16 vCPUs (AMD EPYC).", "r²SCAN single point with band energies (16 atoms, 120 k-points, bands at 130 k-points): 27 s on 16 vCPUs (AMD EPYC).", "r²SCAN single point with density of states (16 atoms, 54 k-points, 432-point k-mesh for the density of states): 27 s on 16 vCPUs (AMD EPYC).", "r²SCAN+SOC single point with density of states (16 atoms, 54 k-points, 432-point k-mesh for the density of states): 76 s on 16 vCPUs (AMD EPYC).", "Together these used 1.9 vCPU-hours."]}}